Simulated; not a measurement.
{"formula": "MgAu2Zn", "space_group": "Fm-3m", "property": "orbital make-up of the electronic states", "method": {"name": "r²SCAN, with Löwdin's projections of the states", "program": "our DFT code", "known_error": "In our tests on 61 crystals, our DFT code and VASP agreed within 0.05 eV on a centre and 1 point on a share nine times in ten, but another choice of orbitals often changes a share by 10 to 60% of itself, and typically moves a centre by 0.1 eV, or by 0.3 for an early metal's d and 0.7 for a metal's p."}, "notes": ["Our DFT code projects the states on free atoms' orbitals, made orthogonal by Löwdin's method, and our own script averages over energy, so counts and shares are approximate.", "A shell's centre is the mean energy of the middle 80% of its filled states, over all its element's atoms, and its marks are the means around their 10% and 90% points. Its count includes its share of the bonds, so a formally empty shell has one too.", "In our tests against measurement (in arXiv:1505.05245 and arXiv:2007.11150), r²SCAN put the d states of Zn and Cd 1.6 to 3.2 eV too high.", "Energies are from the Fermi level, and states are counted down to −12 eV, or −17 for Zn 3d. A shell may have gaps between its marks, so its centre is a mean and needn't be a level. Weight in a distant band can pull a mark far out, and the centre too.", "Densities of states are of both spins, and are converged to about 5%, except beside narrow peaks and in dips. Those at the Fermi level are averaged over about 0.1 eV, so beside a steep edge they take in its tail.", "These states are calculated without spin–orbit coupling, which would split Au 5d."], "caution": "Some of these results are doubtful; see the notes after them.", "values": {"filled_shells": {"Au 5d": {"electrons_per_atom": 9.8, "centre_eV": -5.09, "lower_mark_eV": -6.6, "upper_mark_eV": -3.8}, "Zn 3d": {"electrons_per_atom": 10.0, "centre_eV": -7.79, "lower_mark_eV": -8.0, "upper_mark_eV": -6.8}}, "states_at_the_fermi_level_per_eV_per_atom": 0.24, "mean_states_per_eV_per_atom_in_ranges_from_the_fermi_level": {"−1.5 to 0 eV": 0.26, "−0.3 to 0 eV": 0.24, "0 to 0.3 eV": 0.24, "0 to 1.5 eV": 0.24}, "shares_at_the_fermi_level_percent": {"Au 5d": 10, "the rest": 90}, "states_at_the_fermi_level_per_eV_per_atom_of_its_element": {"Au 5d": 0.047, "Zn 3d": 0.004}}, "structure": {"cell": {"a": 6.406}, "sites": [["Mg", "4a", 0, 0, 0], ["Au", "8c", 0.25, 0.25, 0.25], ["Zn", "4b", 0.5, 0.5, 0.5]], "relaxed_in": "r²SCAN", "starting_structure": "a calculated one from the Alexandria database"}, "ground_state": {"method": "r²SCAN", "program": "our DFT code", "energy_above_hull_meV_per_atom": 0, "magnetic_order": "none"}, "notes_on_the_results": {"notes": ["Within 1.5 eV of the Fermi level the density of states, per eV and atom and averaged over about 0.1 eV, is highest (0.28) at −1.30 eV. Within 1.5 eV of the Fermi level it is lowest (0.23) at +1.35 eV.", "The rest of the states lies in shells that aren't named, such as most elements' outer s, or in no orbital, as between the atoms. At the Fermi level it is so large that the named shells are a poor description. Most metals' empty p shells aren't projected on, so their neighbours' counts and shares take in part of that weight."]}, "run_times": {"this_property": ["Our DFT code, r²SCAN single point with density of states (4 atoms, 10×10×10 k-mesh, 18×18×18 k-mesh for the density of states): 11 s on 4 vCPUs (AMD EPYC)."]}}